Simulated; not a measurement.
{"formula": "K2Cd3O4", "space_group": "C2/c", "property": "spin–orbit splittings at the band edges", "method": {"name": "r²SCAN with spin–orbit coupling", "program": "dft", "known_error": "In our tests on 11 semiconductors with no atom heavier than tellurium, r²SCAN's split-off energies were typically 5% under the measured ones (in Carrier and Wei, arXiv:cond-mat/0403409), while its gaps are usually too narrow, and its spin splittings have had only one test against measurement (Sakano et al., arXiv:1205.3005)."}, "notes": ["The bands, and so the gap, were made self-consistent with spin–orbit coupling, with no atom moved.", "The crystal has an inversion, which with time reversal keeps every level twofold, so no band's spins are split.", "The remaining notes are on the crystal's structure and ground state.", "The gap of an oxide of Zn, Cd, In or tetravalent Sn in r²SCAN is often half the real one."], "structure": {"cell": {"a": 15.845, "b": 6.34, "c": 6.44, "beta": 106.19}, "sites": [["K", "8f", 0.1041, 0.0838, 0.4421], ["Cd", "4e", 0, 0.5429, 0.25], ["Cd", "8f", 0.1883, 0.3971, 0.095], ["O", "8f", 0.0518, 0.2908, 0.0621], ["O", "8f", 0.1978, 0.3094, 0.7674]], "relaxed_in": "r²SCAN", "starting_structure": "a guess, made by putting other elements into another crystal's structure, and relaxing or resizing it with learned potentials"}, "values": {"r²SCAN_gap_without_the_coupling_eV": 1.24, "r²SCAN_gap_with_the_coupling_eV": 1.24, "valence_top_at": "Γ", "conduction_bottom_at": "Γ", "valence_spin_splitting_meV": 0, "valence_spin_splitting_coefficient_α_eV_Å": 0, "conduction_spin_splitting_meV": 0, "conduction_spin_splitting_coefficient_α_eV_Å": 0}, "ground_state": {"method": "r²SCAN", "program": "dft", "energy_above_hull_meV_per_atom": 15, "magnetic_order": "none"}, "notes_on_the_results": {"notes": ["Without the coupling, neither edge is a threefold level that lies clear of the other bands, so no split-off energy is given."]}, "run_times": {"this_property": ["r²SCAN+SOC single point with band energies (18 atoms, 32 k-points, with a search for the band edges over many further k-points): 29 s on 16 vCPUs (Intel Xeon)."]}}